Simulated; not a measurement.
{"formula": "Cs2HgZn2H6", "space_group": "P-1", "property": "Bader charges", "method": {"name": "r²SCAN, with Bader's analysis of the density", "program": "our DFT code", "known_error": "In our tests on over 100 crystals, our DFT code's and VASP's mean charges of an element differed by 0.01 e in the median, and by about 0.3 e at most, in perchlorates, where our DFT code's match a calculation with all the electrons."}, "notes": ["A Bader charge is not an oxidation state: in a salt it's usually smaller, and in an alloy it also counts how the atoms share the space.", "Our own script averages the atoms' charges, and gives any maximum of the density on a bond between two like atoms of a non-metal or metalloid to those atoms.", "The values leave out spin–orbit coupling.", "The remaining notes are on the crystal's structure and ground state.", "The gap in r²SCAN is typically 20 to 30% too narrow, by our tests."], "structure": {"cell": {"a": 6.227, "b": 6.371, "c": 7.369, "alpha": 96.81, "beta": 104.87, "gamma": 116.77}, "sites": [["Cs", "2i", 0.4628, 0.7241, 0.2527], ["Hg", "1a", 0, 0, 0], ["Zn", "2i", 0.1726, 0.5693, 0.6598], ["H", "2i", 0.041, 0.3369, 0.4398], ["H", "2i", 0.1162, 0.4452, 0.8301], ["H", "2i", 0.4621, 0.7578, 0.685]], "relaxed_in": "r²SCAN", "starting_structure": "a calculated one from the Alexandria database"}, "values": {"mean_charges_e": {"Cs": 0.83, "Hg": -0.05, "Zn": 0.64, "H": -0.48}, "mean_basin_volumes_Å3": {"Cs": 40.3, "Hg": 45.5, "Zn": 17.4, "H": 12.8}}, "ground_state": {"method": "r²SCAN", "program": "our DFT code", "energy_above_hull_meV_per_atom": 38, "magnetic_order": "none"}, "run_times": {"this_property": ["Our DFT code, r²SCAN single point with Bader charges (11 atoms, 180 k-points): 18 s on 16 vCPUs (Intel Xeon)."]}}